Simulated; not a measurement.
{"formula": "Mg2Au2Bi", "space_group": "P4/mbm", "property": "Mössbauer parameters", "of": {"nucleus": "197Au"}, "method": {"name": "r²SCAN", "program": "dft", "known_error": "Those of linear gold(I) were 11 to 38% too small, and those of square-planar gold(III) up to 1.9 mm/s off, most of all where the measured one is near zero."}, "notes": ["Spin–orbit coupling is left out, which can move the gradients at and beside Au and Bi. In our tests it moved some heavy elements' by next to nothing, and Bi's in Bi₂Se₃ by over half.", "The line was fitted to shifts from −1.47 to +2.45 mm/s, so one outside that range may be further off."], "structure": {"cell": {"a": 7.868, "c": 3.332}, "sites": [["Mg", "4g", 0.1604, 0.6604, 0], ["Au", "4h", 0.3696, 0.8696, 0.5], ["Bi", "2b", 0, 0, 0.5]], "relaxed_in": "r²SCAN", "starting_structure": "a calculated one from the Alexandria database"}, "values": {"sites": {"Au": {"isomer_shift_mm_per_s": null, "quadrupole_splitting_mm_per_s": -1.39, "Vzz_1e21_V_per_m2": -12.8, "asymmetry": 0.36, "Vzz_axis": "at right angles to c (towards a neighbouring Au)"}}}, "ground_state": {"method": "r²SCAN", "program": "dft", "energy_above_hull_meV_per_atom": 88, "magnetic_order": "none"}, "notes_on_the_results": {"notes": ["The parameters are for atoms at rest. Velocities are for the γ ray of 77.3 keV. The splitting has the sign of eQVzz, for the ground level's tabulated quadrupole moment Q of +547 mb (Stone, IAEA, INDC(NDS)-0833, 2021).", "At Au the isomer shift comes out as +4.57 mm/s.", "By Löwdin's projections in the DFT code, Au's d orbitals hold 9.80 electrons, and dxy + dx²−y² − (dxz + dyz)/2 − dz² is +0.01, with z along the axis of Vzz. These counts move charge from anions to cations, so they compare only between sites with like neighbours, and to about 0.03 electron. A positive imbalance makes Vzz more positive, but uneven p orbitals, which aren't counted, often outweigh it.", "The isomer shift is against a source in Pt, from the density at the nucleus by a straight line that is fitted to the measured shifts of 12 sites. It misses those by nearly a fifth of their range, so the shift isn't given as a value."]}, "run_times": {"this_property": ["r²SCAN single point with electric field gradients (10 atoms, 1,920 k-points): 1.8 min on 4 vCPUs (Intel Xeon).", "r²SCAN single point with electric field gradients on a coarser k-mesh as a check (10 atoms, 832 k-points): 21 s on 4 vCPUs (Intel Xeon).", "r²SCAN single point (10 atoms, 450 k-points): 16 s on 4 vCPUs (AMD EPYC).", "Together these used 9.7 vCPU-minutes."]}}